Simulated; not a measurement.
{"formula": "Cs2HgPo", "space_group": "Fm-3m", "property": "refractive index and optical absorption", "method": {"name": "r²SCAN+rVV10 by independent particles, moved to HSE06's gap, without excitons, local fields, phonons or spin–orbit coupling", "program": "dft", "known_error": "In our tests on 54 crystals with direct gaps over 1.2 eV, it missed the refractive index measured below the gap by 3% on average, while Abbe numbers were about a quarter too high, and absorption near the edge was often only half the measured."}, "notes": ["The onsets share the error of HSE06's gap. We have no test against measurement on compounds of Po or At, and in our tests on 56 of Tl, Pb or Bi, HSE06 without spin–orbit coupling missed the measured gap by 0.5 eV on average, and was usually too wide.", "Coordinates of k are in the reciprocal axes of the conventional cell.", "The remaining notes are on the crystal's structure and ground state.", "Nearly all the compounds of Po from which the hull is built are copies of like elements' compounds, so a missing competing phase is likelier than usual.", "Without spin–orbit coupling, the gap in r²SCAN+rVV10 of a compound of Pb, Bi or Po can be far wider than the real one, as it is in PbTe and Bi₂Te₃.", "With spin–orbit coupling a gap in r²SCAN+rVV10 is usually too narrow, so it needn't be nearer the real one than the gap without."], "caution": "Some of these results are doubtful; see the notes after them.", "structure": {"cell": {"a": 8.985}, "sites": [["Cs", "8c", 0.25, 0.25, 0.25], ["Hg", "4a", 0, 0, 0], ["Po", "4b", 0.5, 0.5, 0.5]], "relaxed_in": "r²SCAN+rVV10", "starting_structure": "a guess, made by putting other elements into another crystal's structure, with its cell estimated from like compounds, by learned potentials and a fit to DFT's volumes"}, "values": {"refractive_index_at_long_wavelengths": 2.49, "electronic_permittivity": 6.18, "refractive_index_at_589_nm": 3.07, "abbe_number": null, "onset_of_direct_absorption_at_1_per_μm_eV": 2.47, "onset_above_band_gap_eV": 0.25, "onset_of_direct_absorption_at_10_per_μm_eV": 2.47, "direct_absorption_at_589_nm_per_μm": 0, "efficiency_of_an_ideal_solar_cell_0.5_μm_thick_by_direct_absorption_percent": 11.6}, "ground_state": {"method": "r²SCAN+rVV10", "program": "dft", "energy_above_hull_meV_per_atom": 4, "magnetic_order": "none"}, "notes_on_the_results": {"notes": ["Every transition is moved up by 0.32 eV, which makes the least direct gap 2.47 eV, as in HSE06. The band gap in HSE06 is 2.21 eV, and without phonons nothing is absorbed between the two.", "The transition across r²SCAN+rVV10's least direct gap, at a point near k = (0.48, 0, 0), is allowed: its Kane energy 2|p|²/m is 4.03 eV, as a mean over polarisations.", "Up to 9 eV, the mean ε₂, smoothed by 0.1 eV, has peaks of 16 at 3.0 eV and 8.7 at 6.7 eV.", "The index rises by 1.0822 from 656 to 486 nm, for an Abbe number of 1.9, which doesn't count, since the crystal absorbs at or near those wavelengths.", "Sunlight (AM1.5G) offers 10.4 mA/cm² above the band gap of 2.21 eV, of which a film 500 nm thick on a mirror, with no reflection at its front, absorbs 6.6 by direct transitions. With only the radiative loss of a perfect absorber with that gap, a film's efficiency would be 11.6%.", "Spin–orbit coupling, which is left out, narrows the least direct gap by 0.61 eV, and may move the onsets by as much. The absorption at 589 nm could then be much stronger. A solar cell's efficiency could be far from this one."]}, "run_times": {"this_property": ["HSE06 single point with band energies (4 atoms, 4×4×4 k-mesh, bands at 2 k-points): 11 s on 16 vCPUs (Intel Xeon).", "r²SCAN+rVV10 single point with independent-particle optics, 2 runs (4 atoms, 5×5×5 k-mesh): 26 s (1 k-point for the optics, 10 empty bands) and 27 s (31 empty bands, k·p interpolation between the k-points) on 4 vCPUs (Intel Xeon).", "Together these used 6.5 vCPU-minutes."]}}